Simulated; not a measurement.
{"formula": "Ba2TiO4", "space_group": "P2_1/c", "property": "barrier to an ion's migration", "of": {"ion": "Ba", "charge": 2, "mechanism": "vacancy", "path": "the easiest that leads in all three directions"}, "method": {"name": "r²SCAN in a supercell, on paths from nudged elastic bands in the learned potential PET-MAD", "program": "The DFT code, with UPET 0.3.1 and ASE 3.30 for the paths", "known_error": "For doubly charged ions in crystals without moments we have compared only four barriers with measurements, which plain r²SCAN missed by 0.1 to 0.3 eV, three of them too low."}, "notes": ["The barrier is the least energy, above the lowest form of one isolated vacancy, at which the hops that were found join into one network in three directions. The energy to make the vacancy, its binding to other defects, and zero-point motion are left out.", "The supercell has 56 atoms and repeats every 9.8 Å, with the crystal's lattice held. The vacancy is made by removing Ba²⁺, against a uniform background charge, so no polaron goes with it.", "The potential's own figures and the size corrections come from structures that the learned potential PET-MAD relaxed and DFT didn't. The potential was trained on r²SCAN, and has no notion of charge.", "Each energy has its own size correction, for the strain between the defect and its periodic copies, which the potential finds in a cell of 224 atoms. By a sum over point charges, the charge's interaction with its copies makes the barrier too high by about 1.5 eV divided by the static permittivity, which wasn't calculated.", "The limiting hop is that of DFT's path, and needn't be the one that sets the potential's own barrier.", "An element's sites are numbered in the order in which the structure lists them.", "The search follows a limited number of forms and hops, and can miss a lower path.", "Fixed settings of the search for hops, unless a run says otherwise: BFGS relaxes the defect's forms to 0.015 eV/Å or for 150 steps, whichever comes first. Each hop is first relaxed halfway along, in up to 5 of the roomiest ways past the atoms in between. Only hops that may bear on a barrier, and a few more, get a band, by one of those ways. Another way gets one only if its middle lies below that band's top, so a lower way can be missed. A band starts with 5 to 9 images between its ends, and has springs of 1 eV/Å² and the improved tangent. FIRE moves it to 0.3 eV/Å or for 25 steps, and then, with its top image climbing and looser limits for the others, to 0.04 eV/Å or for 80 steps. A band that passes a resting place is split there. A top image that hasn't settled is then moved on its own, by BFGS. A hop is given up if its ends relax to other places, if over 0.12 eV/Å is left on its top image, or if an atom jumps over 2.2 Å between images. In a larger cell BFGS relaxes each form and saddle to 0.01 eV/Å or for 110 steps, with a saddle kept from moving along its unstable mode, or along its band if none is found. It counts as lost there if its fastest atom's distance to one of its 4 nearest neighbours changes by over 0.3 Å. Any band still running 120 minutes into the search is stopped, and so is any relaxation at 180 minutes.", "Fixed settings of the denser bands in PET-MAD: up to 12 hops that still have no saddle, and may decide the easiest path or the barrier that was asked for, get such bands from two starts, and keep the lower. Those have 7 to 35 images between their ends, whatever number the run has set, and springs of 5 eV/Å². FIRE moves them whole for up to 250 steps, and only then do their top images climb, by BFGS. They are given up 220 minutes into the search, and in this potential the search's other two limits on time are 180 minutes longer than usual.", "Fixed settings of DFT's correction of a hop: it takes up to 10 quasi-Newton steps, which start from the potential's force constants and move no atom over 0.2 Å. They end once the next is predicted to change the energy by under 0.02 eV, or 0.06 after the last that is allowed, and that change is added. A saddle whose first forces reach 0.15 eV/Å (rms) is also tested by a step off it, if any step is left.", "The remaining notes are on the crystal's structure and ground state.", "In a wide-gap oxide of Ti, V, Nb, Ta, Mo or W, the gap in r²SCAN is typically 0 to 15% below the measured edge of absorption, by our tests."], "values": {"barrier_in_all_three_directions_eV": 1.64, "hops_calculated_in_DFT": [{"between": "Ba2 and Ba1", "length_Å": 3.91, "saddle_above_the_lowest_form_eV": 1.47}, {"between": "Ba2 and Ba1", "length_Å": 4.0, "saddle_above_the_lowest_form_eV": 1.62}, {"between": "Ba2 and Ba1", "length_Å": 4.16, "saddle_above_the_lowest_form_eV": 1.63}, {"between": "Ba2 and Ba1", "length_Å": 4.5, "saddle_above_the_lowest_form_eV": 1.64}], "neighbours_of_the_moving_ion": {"at_the_limiting_saddle": "5 O at 2.50 to 2.86 Å, 1 more O at 2.97 Å and 3 Ti at 3.22 to 3.38 Å", "nearest_other_atom_there": "Ba at 3.78 Å", "nearest_O_there_had_they_not_moved": "1.92 to 3.26 Å", "nearest_O_when_it_is_on_its_lattice_site": "8 at 2.70 to 2.96 Å"}, "size_correction_in_the_barrier_eV": -0.25, "by_the_learned_potential_alone": {"barrier_in_all_three_directions_eV": 1.6, "energies_along_the_limiting_hop_without_size_correction_eV": [0.0, 0.22, 0.73, 1.22, 1.6, 1.8, 1.81, 1.65, 1.12, 0.9, 0.81], "limiting_hop_bows_by_Å": 0.5}}, "structure": {"cell": {"a": 6.148, "b": 7.682, "c": 11.873, "beta": 117.45}, "sites": [["Ba", "4e", 0.0251, -0.0011, 0.3007], ["Ba", "4e", 0.3069, 0.1594, 0.0743], ["Ti", "4e", 0.3434, 0.72, 0.0828], ["O", "4e", 0.1424, 0.6755, 0.6375], ["O", "4e", 0.2591, 0.6813, 0.4281], ["O", "4e", 0.2791, 0.0091, 0.5655], ["O", "4e", 0.3336, 0.2397, 0.8116]], "relaxed_in": "r²SCAN", "starting_structure": "a measured one from the Crystallography Open Database"}, "ground_state": {"method": "r²SCAN", "program": "dft", "energy_above_hull_meV_per_atom": 0, "magnetic_order": "none"}, "notes_on_the_results": {"notes": ["As the potential relaxes it, without DFT, the vacancy is lowest at Ba2. It is 0.81 eV higher at Ba1.", "For the vacancy, DFT's energy is that of a structure which the potential relaxed and DFT didn't, since DFT's forces on it were already small.", "On the potential's vacancy and saddle, r²SCAN found forces of 0.07 eV/Å (rms). Relaxing the saddle in r²SCAN moved atoms by up to 0.11 Å. That took 1 step for the saddle.", "Of 14 candidate hops, the potential has a finished band for 8. The search dropped 4 of the 14 beforehand, for lying over about 5 eV halfway or for sliding to another resting place. With no correction for the cell's size, it has the limiting hop's top at 1.81 eV. The lowest hops that this calculation left to the potential are one from Ba2 to Ba1, of 3.99 Å, with its top at 1.76 eV; one from Ba2 to Ba2, of 4.15 Å, at 1.77 eV; one from Ba2 to Ba1, of 4.13 Å, at 2.22 eV. Those with no finished band include one from Ba1 to Ba1, of 3.99 Å, whose roughly relaxed middle lies at 3.02 eV.", "The easiest path, which crosses the crystal along c, takes 1.62 eV, by a calculation that rests partly on structures which only the potential relaxed.", "In the supercell the potential has 1.62 eV for the saddle that limits its own easiest path, and on the same structures, with no atom moved, a second potential, PET-OMat, has 1.56 eV."]}, "run_times": {"this_property": ["The learned potential PET-MAD, relaxations and nudged elastic bands for a vacancy's hops, then single points of the smaller cell in PET-OMat (55 atoms, at least 8 paths, minima and saddles relaxed again with 223 atoms): 4.8 min on 16 vCPUs (AMD EPYC).", "The learned potential PET-MAD, finite-difference Hessian to precondition DFT's steps, 5 runs (55 atoms): 45 to 54 s each on 4 vCPUs (AMD EPYC), summing to 4.1 min.", "r²SCAN single point, 9 runs (55 atoms, 1 k-point, charged cell): 16 to 22 s each on 4 vCPUs (AMD EPYC), summing to 3.0 min.", "Together these used 1.7 vCPU-hours."]}}